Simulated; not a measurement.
{"formula": "DyOs2", "space_group": "P6_3/mmc", "property": "Mössbauer parameters", "of": {"nucleus": "189Os"}, "method": {"name": "r²SCAN", "program": "our DFT code", "known_error": "These runs use's own PAW data, which differ from the ground state's."}, "notes": ["The parameters are for atoms at rest. Velocities are for the γ ray of 36.2 keV. The coupling is eQVzz, for the ground level's tabulated quadrupole moment Q of +860 mb (Stone, IAEA, INDC(NDS)-0833, 2021). A site's number counts its element's sites in the structure's order.", "The isomer shift is against a source of ¹⁸⁹Ir, from the density at the nucleus by a straight line that is fitted to the measured shifts of 5 sites. So few sites, none of them in an alloy, make the known error itself unsure, and three of them are complex ions, which we calculated in salts of our own choice. We haven't compared this nucleus's calculated couplings with measured ones. Any hyperfine field from the 4f moments of Dy is left out.", "Spin–orbit coupling is left out, which can move the gradients at and beside Os. In our tests it moved some heavy elements' by next to nothing, and Bi's in Bi₂Se₃ by over half.", "The remaining notes are on the crystal's structure and ground state.", "Dy is calculated as trivalent, with its 4f electrons held in the core, so their moment and levels are left out. Its PAW file is pslibrary's, regenerated with an added f projector that was set by agreement with VASP.", "The ground state's values with spin–orbit coupling are our DFT code's without it, plus the changes that VASP finds in r²SCAN, since our DFT code can't add it with our PAW files that hold 4f electrons in the core."], "structure": {"cell": {"a": 5.261, "c": 8.897}, "sites": [["Dy", "4f", "1/3", "2/3", 0.0656], ["Os", "2a", 0, 0, 0], ["Os", "6h", 0.8289, 0.6578, 0.25]], "relaxed_in": "r²SCAN", "starting_structure": "a calculated one from the Materials Project"}, "values": {"sites": {"Os1": {"isomer_shift_mm_per_s": -1.05, "quadrupole_coupling_mm_per_s": -15.95, "Vzz_1e21_V_per_m2": -22.4, "asymmetry": 0, "Vzz_axis": "along c"}, "Os2": {"isomer_shift_mm_per_s": -1.59, "quadrupole_coupling_mm_per_s": -10.85, "Vzz_1e21_V_per_m2": -15.2, "asymmetry": 0.21, "Vzz_axis": "at right angles to c"}}, "mean_isomer_shift_mm_per_s": -1.46}, "ground_state": {"method": "r²SCAN", "program": "our DFT code", "energy_above_hull_meV_per_atom": 0, "magnetic_order_without_4f_moments": "none"}, "notes_on_the_results": {"notes": ["By Löwdin's projections in our DFT code, Os1's d orbitals hold 6.99 electrons, and dxy + dx²−y² − (dxz + dyz)/2 − dz² is +0.19, with z along the axis of Vzz; Os2's d orbitals hold 6.93 electrons, and dxy + dx²−y² − (dxz + dyz)/2 − dz² is +0.22, with z along the axis of Vzz. These counts move charge from anions to cations, so they compare only between sites with like neighbours, and to about 0.03 electron. A positive imbalance makes Vzz more positive, but uneven p orbitals, which aren't counted, often outweigh it."]}, "run_times": {"this_property": ["Our DFT code, r²SCAN single point with electric field gradients (12 atoms, 1,008 k-points): 81 s on 4 vCPUs (Intel Xeon).", "Our DFT code, r²SCAN single point with electric field gradients on a coarser k-mesh as a check (12 atoms, 600 k-points): 59 s on 4 vCPUs (Intel Xeon).", "Our DFT code, r²SCAN single point (12 atoms, 600 k-points): 26 s on 4 vCPUs (AMD EPYC).", "Together these used 11 vCPU-minutes."]}}